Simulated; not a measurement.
{"formula": "Rb5Au3O2", "space_group": "Pbam", "property": "lattice thermal conductivity", "of": {"temperature_K": 600}, "method": {"name": "the phonons' Boltzmann equation with three-phonon, four-phonon and isotope scattering, and wave-like tunnelling between branches, on forces from r²SCAN+rVV10", "program": "The DFT code, phono3py 4.13 and FourPhonon 1.3, with our own scripts for the force constants", "known_error": "In our tests near 300 K, some in PBEsol, crystals that were too anharmonic for this method or had imaginary modes came out at 0.3 to 4 times the measured value."}, "notes": ["An element's sites are numbered in the order in which the structure lists them.", "Wavevectors q are in the reciprocal axes of the conventional cell.", "The values leave out spin–orbit coupling.", "The remaining notes are on the crystal's structure and ground state.", "In our tests on compounds of Rh, Ir, Pd, Pt or Au with oxygen or a halogen, the gap in r²SCAN+rVV10 was typically 30 to 50% narrower than HSE06's, which may itself be too wide.", "With spin–orbit coupling a gap in r²SCAN+rVV10 is usually too narrow, so it needn't be nearer the real one than the gap without."], "caution": "Some of these results are doubtful; see the notes after them.", "structure": {"cell": {"a": 7.267, "b": 14.175, "c": 5.615}, "sites": [["Rb", "2a", 0, 0, 0], ["Rb", "4g", 0.1113, 0.2642, 0], ["Rb", "4h", 0.1728, 0.6037, 0.5], ["Au", "2c", 0, 0.5, 0], ["Au", "4h", 0.1538, 0.8575, 0.5], ["O", "4g", 0.1773, 0.609, 0]], "relaxed_in": "r²SCAN+rVV10", "starting_structure": "a measured one from the Crystallography Open Database"}, "values": {"conductivity_W_per_m_K": null}, "ground_state": {"method": "r²SCAN+rVV10", "program": "dft", "energy_above_hull_meV_per_atom": 12, "magnetic_order": "none"}, "notes_on_the_results": {"notes": ["The conductivity isn't settled, since in displacements as large as thermal motion's at 600 K the cubic forces are 40.0% of the harmonic ones, and we trust force constants of the lattice at rest only up to 30%. The fitted force constants give no imaginary phonon.", "Its phonons' widths are on average 14.9% of their frequencies, where we trust this perturbation theory only up to 8%. Without four-phonon scattering, whose calculated rates are unsure once they are so high, the mean width would be 8.4%. The solution itself came to 0.29 W/(m K), as a mean over directions. That and the figures below may be far off, and count as no values. In our tests, crystals that were too anharmonic mostly came out at 0.4 to 0.9 times their measured conductivities, but CuI at 4 times. The force constants were fitted to the forces in 70 randomly displaced supercells, with Born charges found by perturbation theory with r²SCAN.", "By direction, the solution came to 0.27 W/(m K) along a, 0.30 along b and 0.29 along c.", "The heat capacity is 1.41 MJ/(m³ K). In displacements as large as classical thermal motion's, the cubic forces are 40% of the harmonic ones. The strongest bonds set that figure, which says little of a loosely held atom. Over all the modes, most of which carry little heat, the phonons' widths are on average 14.9% of their frequencies, and would be 8.4% without four-phonon scattering. Four-phonon collisions make 28% of the scattering of those that carry the heat.", "Half of the heat is carried by phonons below 25 cm⁻¹, and nine tenths below 132, in a spectrum that reaches 569 and whose widest gap runs from 305 to 519. Half is carried by free paths of over 1.9 nm, in modes that hold 1.6% of the heat capacity. Half is carried by phonons that are faster than 1.2 km/s, and half by those that live longer than 1.9 ps. These medians follow whichever modes still carry the heat, so more scattering can raise them.", "By frequency, in steps of 25 cm⁻¹ from zero, the shares of the heat are 50, 16, 10, 6, 6, 2, 0, 0, 1 and 3%, with 4% above 250. By branch, counted from the lowest at each wavevector, the first 6 carry 19, 17, 14, 2, 2 and 0%, and the other 54 together 46%.", "These are the 8 modes with the largest shares of the heat on this mesh of 385 wavevectors, each with its number of equivalent wavevectors, its frequency, speed and lifetime, and their joint share: branch 3 at q = (0, 0, 1/11), ×2, 15 cm⁻¹, 2.4 km/s, 9.5 ps, 2.6%; branch 3 at q = (0, 1/5, 1/11), ×4, 17 cm⁻¹, 2.2 km/s, 6.1 ps, 2.2%; branch 3 at q = (0, 1/5, 0), ×2, 13 cm⁻¹, 2.5 km/s, 9.0 ps, 2.1%; branch 2 at q = (0, 1/5, 0), ×2, 8 cm⁻¹, 1.6 km/s, 21 ps, 2.1%; branch 1 at q = (0, 1/5, 1/11), ×4, 11 cm⁻¹, 1.5 km/s, 11 ps, 1.9%; branch 2 at q = (1/7, 1/5, 1/11), ×8, 15 cm⁻¹, 1.4 km/s, 5.7 ps, 1.8%; branch 3 at q = (1/7, 0, 0), ×2, 16 cm⁻¹, 2.1 km/s, 6.5 ps, 1.7%; branch 3 at q = (1/7, 0, 1/11), ×4, 20 cm⁻¹, 1.9 km/s, 5.0 ps, 1.7%. The modes nearest Γ also stand for the longer waves that the mesh misses, so their shares, and those of the lowest frequencies, depend on the mesh. The four-phonon rates are sampled at random, so the lifetime and share of a mode that is scattered mostly that way can be far off.", "It would be 25% higher without four-phonon scattering, the same with one isotope of each element, and 1% lower by relaxation times, which treat every collision as resisting the flow. Tunnelling between modes gives 50% of it, or 0.14 W/(m K), which is left out of the shares of the heat above. Our own correction for the longest sound waves, which phono3py's mesh samples poorly, gives 6% of the conductivity. In grains of 100 nm, whose walls scatter every phonon, it is 0.28 W/(m K), or 97% as much. That includes 0.14 W/(m K) of tunnelling, which was calculated again with the walls' scattering added to the modes' widths. Of the heat in those grains, tunnelling aside, half is carried below 29 cm⁻¹ and nine tenths below 135, and the lowest three branches carry 46%. With tunnelling, the conductivity within such a grain is 0.26 W/(m K) along a, 0.29 along b and 0.28 along c. Tunnelling isn't calculated again for the mean values without four-phonon scattering and with one isotope of each element, but is held at 0.14 W/(m K).", "By the fitted force constants, the lowest optical mode at Γ is 26 cm⁻¹, moving the atoms mostly along c, with 67% of its kinetic energy on Au (60% on Au2) and 32% on Rb (15% on Rb1 and 12% on Rb2); and the lowest mode of the waves that double the cell, at q = (0, 1/2, 0), is 15 cm⁻¹, moving the atoms mostly along c, with 58% of its kinetic energy on Au (43% on Au2 and 15% on Au1) and 39% on Rb (17% on Rb2 and 14% on Rb3). Under 40 cm⁻¹ the fit can be off by tens of cm⁻¹, and can hide a weak instability. A mode can be low because its atoms are heavy, so these shares needn't show which atom is held most loosely.", "At 600 K its phonons are strongly damped. Heat then also shifts their frequencies, which is left out, and can change the value by a third or more.", "A separate calculation of its harmonic spectrum, by frozen waves, found no imaginary mode at its own wavevectors."]}, "run_times": {"this_property": ["Drawing of randomly displaced supercells: 2 s on 4 vCPUs (AMD EPYC).", "r²SCAN+rVV10 single point, 74 runs: from 11 s (60 atoms, 3 k-points) to 73 s (100 atoms, 8 k-points) on 16 vCPUs, summing to 36 min.", "r²SCAN DFPT permittivity and Born charges with their ground state (20 atoms, 48 k-points, further k-points of its own for the field's response): 56 s on 16 vCPUs (AMD EPYC).", "phono3py and FourPhonon, phonon Boltzmann transport with three-phonon scattering and randomly sampled four-phonon processes, after a fit of force constants to given forces (20 atoms, 385 three-phonon q-points): 7.5 min on 16 vCPUs (AMD EPYC).", "Together these used 12 vCPU-hours."]}}